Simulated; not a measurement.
{"formula": "TaRuSi", "space_group": "Pnma", "property": "electric field gradients and quadrupole couplings", "method": {"name": "r²SCAN", "program": "dft", "known_error": "In our tests on 74 crystals, 83 quadrupole couplings of various elements lay typically 10% from the measured ones, and within 25% four times in five, though small ones can be far off."}, "notes": ["The gradients are for atoms at rest. Vzz is the tensor's principal value of largest size. A coupling is the size of eQVzz/h, for the isotope's tabulated quadrupole moment Q (Stone, IAEA, INDC(NDS)-0833, 2021).", "Spin–orbit coupling is left out, which can move the gradients at and beside Ta. In our tests it moved some heavy elements' by next to nothing, and Bi's in Bi₂Se₃ by over half."], "caution": "Some of these results are doubtful; see the notes after them.", "values": {"sites": {"Ta": {"Vzz_1e21_V_per_m2": 9.97, "asymmetry": 0.76, "isotope": "181Ta", "quadrupole_coupling_size_MHz": 764, "highest_NQR_line_MHz": 154}, "Ru": {"Vzz_1e21_V_per_m2": 1.59, "asymmetry": 0.28, "Vzz_axis": "towards a neighbouring Si", "isotope": "101Ru", "quadrupole_coupling_size_MHz": 17.6, "highest_NQR_line_MHz": 5.21}, "Si": {"Vzz_1e21_V_per_m2": 1.18, "asymmetry": 0.08}}}, "structure": {"cell": {"a": 6.296, "b": 3.842, "c": 7.241}, "sites": [["Ta", "4c", 0.0201, 0.25, 0.1825], ["Ru", "4c", 0.1526, 0.25, 0.5629], ["Si", "4c", 0.2743, 0.25, 0.8781]], "relaxed_in": "r²SCAN", "starting_structure": "a calculated one from the Open Quantum Materials Database"}, "ground_state": {"method": "r²SCAN", "program": "dft", "energy_above_hull_meV_per_atom": 0, "magnetic_order": "none"}, "notes_on_the_results": {"notes": ["By Löwdin's projections, Ru's d orbitals hold 7.45 electrons, and dxy + dx²−y² − (dxz + dyz)/2 − dz² is +0.07, with z along the axis of Vzz. These counts move charge from anions to cations, so they compare only between sites with like neighbours, and to about 0.03 electron. A positive imbalance makes Vzz more positive, but uneven p orbitals, which aren't counted, often outweigh it.", "At Ta and Si, a coarser mesh of k-points may change the gradient by up to a quarter, or by 0.04 × 10²¹ V/m² where it is small.", "The remaining notes are on the crystal's structure and ground state.", "Learned potentials relaxed some other structures of this formula and put them higher, and DFT didn't calculate them, so one may still be lower."]}, "run_times": {"this_property": ["r²SCAN single point with electric field gradients, 2 runs (12 atoms): 8 s (540 k-points) and 13 s (1,092 k-points) on 16 vCPUs (AMD EPYC).", "r²SCAN single point (12 atoms, 540 k-points): 12 s on 16 vCPUs (AMD EPYC).", "Together these used 8.8 vCPU-minutes."]}}